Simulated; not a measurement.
{"formula": "C12H18N2O3S", "space_group": "P-1", "property": "electric field gradients and quadrupole couplings", "method": {"name": "r²SCAN+rVV10", "program": "dft", "known_error": "In our tests on 74 crystals, 83 quadrupole couplings of various elements lay typically 10% from the measured ones, and within 25% four times in five, though small ones can be far off."}, "notes": ["The gradients are for atoms at rest. Vzz is the tensor's principal value of largest size. A coupling is the size of eQVzz/h, for the isotope's tabulated quadrupole moment Q (Stone, IAEA, INDC(NDS)-0833, 2021). A site's number counts its element's sites in the structure's order.", "Our tests had no ²H, and no ¹⁴N in a molecule. Where water or a CH₃, NH₃ or NH₄ group turns, a measured coupling is an average, and can be far smaller.", "The remaining notes are on the crystal's structure and ground state.", "In a crystal of molecules, the gap in r²SCAN+rVV10 was typically 35 to 45% narrower than by G₀W₀ in our tests."], "caution": "Some of these results are doubtful; see the notes after them.", "structure": {"cell": {"a": 5.099, "b": 8.698, "c": 15.019, "alpha": 82.38, "beta": 78.92, "gamma": 76.71}, "sites": [["C", "2i", -0.0105, 0.3716, 0.1708], ["C", "2i", 0.0085, 0.6475, 0.1554], ["C", "2i", 0.0988, 0.4928, 0.1911], ["C", "2i", 0.1927, 0.3165, 0.8998], ["C", "2i", 0.2076, 0.5961, 0.8857], ["C", "2i", 0.2808, 0.4443, 0.59], ["C", "2i", 0.296, 0.4409, 0.9203], ["C", "2i", 0.2954, 0.1497, 0.9369], ["C", "2i", 0.3991, 0.1693, 0.5425], ["C", "2i", 0.3362, 0.8532, 0.4209], ["C", "2i", 0.3888, 0.7738, 0.3329], ["C", "2i", 0.4995, 0.4037, 0.6489], ["H", "2i", 0.0925, 0.7428, 0.1711], ["H", "2i", 0.1665, 0.7425, 0.6427], ["H", "2i", 0.1009, 0.3673, 0.5015], ["H", "2i", 0.2383, 0.0643, 0.9011], ["H", "2i", 0.2507, 0.4653, 0.2354], ["H", "2i", 0.3375, 0.8332, 0.7008], ["H", "2i", 0.1896, 0.8009, 0.4717], ["H", "2i", 0.292, 0.6916, 0.9008], ["H", "2i", 0.2697, 0.0915, 0.5828], ["H", "2i", 0.2012, 0.7942, 0.3042], ["H", "2i", 0.2114, 0.1315, 1.0093], ["H", "2i", 0.2499, 0.9795, 0.4091], ["H", "2i", 0.4137, 0.4601, 0.7119], ["H", "2i", 0.3372, 0.5361, 0.3863], ["H", "2i", 0.4515, 0.414, 0.9635], ["H", "2i", 0.4648, 0.1729, 0.7179], ["H", "2i", 0.5178, 0.1234, 0.9308], ["H", "2i", 0.4385, 0.1398, 0.472], ["O", "2i", 0.057, 0.0647, 0.1685], ["O", "2i", 0.136, 0.5818, 0.5835], ["O", "2i", 0.3314, 0.1693, 0.2578], ["N", "2i", 0.1542, 0.8321, 0.6832], ["N", "2i", 0.2462, 0.3332, 0.5431], ["S", "2i", 0.0769, 0.1794, 0.2264]], "relaxed_in": "r²SCAN+rVV10", "starting_structure": "a measured one from the Crystallography Open Database"}, "values": {"sites": {"C1": {"Vzz_1e21_V_per_m2": -2.03, "asymmetry": 0.2}, "C2": {"Vzz_1e21_V_per_m2": 2.71, "asymmetry": 0.09}, "C3": {"Vzz_1e21_V_per_m2": 3.11, "asymmetry": 0.19}, "C4": {"Vzz_1e21_V_per_m2": 3.61, "asymmetry": 0.13}, "C5": {"Vzz_1e21_V_per_m2": 2.97, "asymmetry": 0.18}, "C6": {"Vzz_1e21_V_per_m2": 3.82, "asymmetry": 0.5}, "C7": {"Vzz_1e21_V_per_m2": 2.66, "asymmetry": 0.15}, "C8": {"Vzz_1e21_V_per_m2": 0.94, "asymmetry": 0.32}, "C9": {"Vzz_1e21_V_per_m2": 3.18, "asymmetry": 0.06}, "C10": {"Vzz_1e21_V_per_m2": -0.79, "asymmetry": 0.84}, "C11": {"Vzz_1e21_V_per_m2": 0.71, "asymmetry": 0.9}, "C12": {"Vzz_1e21_V_per_m2": 0.78, "asymmetry": 0.56}, "H1": {"Vzz_1e21_V_per_m2": 2.82, "asymmetry": 0.06, "isotope": "2H", "quadrupole_coupling_size_MHz": 0.195, "highest_NQR_line_MHz": 0.149}, "H2": {"Vzz_1e21_V_per_m2": 2.73, "asymmetry": 0.17, "isotope": "2H", "quadrupole_coupling_size_MHz": 0.189, "highest_NQR_line_MHz": 0.149}, "H3": {"Vzz_1e21_V_per_m2": 2.82, "asymmetry": 0.2, "isotope": "2H", "quadrupole_coupling_size_MHz": 0.195, "highest_NQR_line_MHz": 0.156}, "H4": {"Vzz_1e21_V_per_m2": 2.75, "asymmetry": 0.05, "isotope": "2H", "quadrupole_coupling_size_MHz": 0.19, "highest_NQR_line_MHz": 0.145}, "H5": {"Vzz_1e21_V_per_m2": 2.9, "asymmetry": 0.06, "isotope": "2H", "quadrupole_coupling_size_MHz": 0.201, "highest_NQR_line_MHz": 0.153}, "H6": {"Vzz_1e21_V_per_m2": 3.23, "asymmetry": 0.15, "isotope": "2H", "quadrupole_coupling_size_MHz": 0.223, "highest_NQR_line_MHz": 0.176}, "H7": {"Vzz_1e21_V_per_m2": 2.74, "asymmetry": 0.03, "isotope": "2H", "quadrupole_coupling_size_MHz": 0.19, "highest_NQR_line_MHz": 0.144}, "H8": {"Vzz_1e21_V_per_m2": 2.84, "asymmetry": 0.06, "isotope": "2H", "quadrupole_coupling_size_MHz": 0.197, "highest_NQR_line_MHz": 0.151}, "H9": {"Vzz_1e21_V_per_m2": 2.58, "asymmetry": 0.06, "isotope": "2H", "quadrupole_coupling_size_MHz": 0.178, "highest_NQR_line_MHz": 0.136}, "H10": {"Vzz_1e21_V_per_m2": 2.77, "asymmetry": 0.02, "isotope": "2H", "quadrupole_coupling_size_MHz": 0.191, "highest_NQR_line_MHz": 0.145}, "H11": {"Vzz_1e21_V_per_m2": 2.7, "asymmetry": 0.03, "isotope": "2H", "quadrupole_coupling_size_MHz": 0.186, "highest_NQR_line_MHz": 0.141}, "H12": {"Vzz_1e21_V_per_m2": 2.77, "asymmetry": 0.03, "isotope": "2H", "quadrupole_coupling_size_MHz": 0.191, "highest_NQR_line_MHz": 0.145}, "H13": {"Vzz_1e21_V_per_m2": 2.75, "asymmetry": 0.03, "isotope": "2H", "quadrupole_coupling_size_MHz": 0.19, "highest_NQR_line_MHz": 0.144}, "H14": {"Vzz_1e21_V_per_m2": 2.69, "asymmetry": 0.03, "isotope": "2H", "quadrupole_coupling_size_MHz": 0.186, "highest_NQR_line_MHz": 0.141}, "H15": {"Vzz_1e21_V_per_m2": 2.89, "asymmetry": 0.07, "isotope": "2H", "quadrupole_coupling_size_MHz": 0.2, "highest_NQR_line_MHz": 0.154}, "H16": {"Vzz_1e21_V_per_m2": 2.7, "asymmetry": 0.02, "isotope": "2H", "quadrupole_coupling_size_MHz": 0.187, "highest_NQR_line_MHz": 0.141}, "H17": {"Vzz_1e21_V_per_m2": 2.79, "asymmetry": 0.05, "isotope": "2H", "quadrupole_coupling_size_MHz": 0.193, "highest_NQR_line_MHz": 0.147}, "H18": {"Vzz_1e21_V_per_m2": 2.72, "asymmetry": 0.07, "isotope": "2H", "quadrupole_coupling_size_MHz": 0.188, "highest_NQR_line_MHz": 0.144}, "O1": {"Vzz_1e21_V_per_m2": 11.8, "asymmetry": 0.16, "isotope": "17O", "quadrupole_coupling_size_MHz": 7.32, "highest_NQR_line_MHz": 2.19}, "O2": {"Vzz_1e21_V_per_m2": -12.2, "asymmetry": 0.76, "isotope": "17O", "quadrupole_coupling_size_MHz": 7.56, "highest_NQR_line_MHz": 2.08}, "O3": {"Vzz_1e21_V_per_m2": 12.2, "asymmetry": 0.17, "isotope": "17O", "quadrupole_coupling_size_MHz": 7.57, "highest_NQR_line_MHz": 2.26}, "N1": {"Vzz_1e21_V_per_m2": -8.04, "asymmetry": 0.53, "Vzz_axis": "at 70° to the line to its nearest atom, an H", "isotope": "14N", "quadrupole_coupling_size_MHz": 3.97, "highest_NQR_line_MHz": 3.51}, "N2": {"Vzz_1e21_V_per_m2": -6.51, "asymmetry": 0.35, "Vzz_axis": "at 89° to the line to its nearest atom, an H", "isotope": "14N", "quadrupole_coupling_size_MHz": 3.22, "highest_NQR_line_MHz": 2.7}, "S": {"Vzz_1e21_V_per_m2": 2.62, "asymmetry": 0.38, "isotope": "33S", "quadrupole_coupling_size_MHz": 4.4, "highest_NQR_line_MHz": 2.25}}}, "ground_state": {"method": "r²SCAN+rVV10", "program": "dft", "energy_above_hull_meV_per_atom": 148, "magnetic_order": "none"}, "notes_on_the_results": {"notes": ["By Löwdin's projections, N1's p orbital along the axis of Vzz holds 1.76 electrons, and the two across it 1.30 each on average; N2's p orbital along the axis of Vzz holds 1.58 electrons, and the two across it 1.24 each on average. These counts move charge from anions to cations, so they compare only between sites with like neighbours, and to about 0.03 electron. In our tests such counts followed large changes of a gradient, but not always those of about 10%.", "Where the asymmetry is near 1, Vzz's sign and axis say little.", "The remaining notes are on the crystal's structure and ground state.", "Its volume ends 8% smaller and its cell's c ends 7% shorter than in the measured structure from which it began. The calculation leaves out thermal and zero-point expansion."]}, "run_times": {"this_property": ["r²SCAN+rVV10 single point with electric field gradients (72 atoms, 64 k-points): 34 s on 16 vCPUs (Intel Xeon).", "r²SCAN+rVV10 single point (72 atoms, 64 k-points): 69 s on 16 vCPUs (Intel Xeon).", "Together these used 27 vCPU-minutes."]}}